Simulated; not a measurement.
{"formula": "Ca3BiN", "space_group": "P6_3/mmc", "property": "phonon spectrum", "method": {"name": "harmonic phonons by finite displacements in r²SCAN+rVV10", "program": "The DFT code for the forces and phonopy 4.13 for the interpolation, with our own scripts for the force constants and sums", "known_error": "In our tests of r²SCAN on insulators without moments, the highest optical frequency at Γ, without any longitudinal shift, was typically 1.3% from the measured one (91 crystals) and the entropy at 298 K 1.2% (62), with nine in ten within about 6 and 4%, but one soft polar mode was 30% too low."}, "notes": ["The force constants are from frozen waves at 4 distinct wavevectors, on a superlattice that is at least 11 Å across.", "The LO–TO splitting is from Born charges and ε∞ found by perturbation theory with r²SCAN.", "The sums over the modes are given whether or not the crystal survives to each temperature, and leave out anharmonicity and thermal expansion.", "An instability between the calculated wavevectors could be missed, as could a weak one to a uniform strain.", "The Debye temperature is that of a Debye spectrum with the same mean frequency, and can lie far from the usual one, which rests on the sound waves.", "The dispersion's lines are in the reciprocal axes of the conventional cell, and run from Γ up to the wave that doubles the primitive cell. A point with * is interpolated, which is least sure for the lowest branches, and can make a real mode imaginary. At ζ = 0 the longitudinal modes have their shift for that direction.", "The vibrations are calculated without spin–orbit coupling, which can shift them with such heavy atoms.", "The remaining notes are on the crystal's structure and ground state.", "Without spin–orbit coupling, the gap in r²SCAN+rVV10 of a compound of Pb, Bi or Po can be far wider than the real one, as it is in PbTe and Bi₂Te₃.", "With spin–orbit coupling a gap in r²SCAN+rVV10 is usually too narrow, so it needn't be nearer the real one than the gap without."], "values": {"has_imaginary_modes": false, "highest_frequency_cm-1": 608, "optical_frequencies_at_gamma_cm-1": [53, 58, 71, 71, 87, 103, 103, 141, 151, 151, 165, 165, 200, 200, 220, 220, 232, 232, 273, 281, 332, 343, 343, 378, 449, 449, 608], "frequencies_at_zone_boundary_cm-1": {"M": [25, 44, 50, 58, 60, 71, 78, 100, 105, 132, 151, 154, 155, 171, 188, 201, 204, 205, 219, 222, 257, 259, 278, 321, 341, 343, 380, 445, 497, 605], "L": [48, 48, 62, 62, 74, 74, 103, 103, 121, 121, 136, 136, 182, 182, 182, 182, 198, 198, 222, 222, 251, 251, 294, 294, 403, 403, 409, 409, 540, 540], "A": [54, 54, 54, 54, 54, 54, 109, 109, 109, 109, 118, 118, 182, 182, 182, 182, 194, 194, 232, 232, 232, 232, 308, 308, 408, 408, 408, 408, 549, 549]}, "dispersion_cm-1": {"(ζ, 0, 0)": {"ζ = 0": [0, 0, 0, 53, 58, 71, 71, 87, 103, 122, 141, 151, 151, 165, 165, 200, 200, 220, 223, 232, 232, 273, 281, 332, 343, 343, 378, 449, 514, 608], "ζ = 1/4*": [17, 35, 51, 52, 55, 70, 72, 94, 105, 126, 146, 151, 153, 167, 175, 201, 202, 213, 222, 227, 239, 275, 276, 326, 342, 343, 379, 447, 505, 607], "ζ = 1/2": [25, 44, 50, 58, 60, 71, 78, 100, 105, 132, 151, 154, 155, 171, 188, 201, 204, 205, 219, 222, 257, 259, 278, 321, 341, 343, 380, 445, 497, 605]}, "(ζ, ζ, 0)": {"ζ = 0": [0, 0, 0, 53, 58, 71, 71, 87, 103, 122, 141, 151, 151, 165, 165, 200, 200, 220, 223, 232, 232, 273, 281, 332, 343, 343, 378, 449, 514, 608], "ζ = 1/3*": [25, 47, 47, 61, 68, 68, 78, 110, 115, 115, 153, 153, 153, 178, 178, 203, 203, 212, 212, 245, 245, 254, 278, 318, 342, 342, 380, 471, 471, 605], "ζ = 1/2": [25, 44, 50, 58, 60, 71, 78, 100, 105, 132, 151, 154, 155, 171, 188, 201, 204, 205, 219, 222, 257, 259, 278, 321, 341, 343, 380, 445, 497, 605]}, "(0, 0, ζ)": {"ζ = 0": [0, 0, 0, 53, 71, 71, 87, 87, 103, 103, 141, 151, 151, 165, 165, 200, 200, 220, 220, 232, 232, 273, 281, 332, 343, 343, 449, 449, 463, 608], "ζ = 1/4*": [25, 25, 46, 54, 69, 69, 97, 101, 101, 131, 135, 140, 140, 162, 162, 199, 199, 225, 225, 232, 232, 240, 300, 321, 366, 366, 439, 439, 493, 593], "ζ = 1/2": [54, 54, 54, 54, 54, 54, 109, 109, 109, 109, 118, 118, 182, 182, 182, 182, 194, 194, 232, 232, 232, 232, 308, 308, 408, 408, 408, 408, 549, 549]}}, "density_of_states": {"bin_width_cm-1": 40, "percent_of_modes": [2, 20, 10, 11, 10, 15, 6, 6, 4, 4, 4, 3, 2, 1, 2, 1]}, "mean_frequency_cm-1": 213, "mean_frequency_by_element_cm-1": {"Ca": 193, "Bi": 63, "N": 422}, "debye_temperature_of_the_mean_frequency_K": 408, "widest_gap_cm-1": 10, "branch_groups": [{"branches": 24, "range_cm-1": [0, 331], "kinetic_energy_percent": {"Ca": 73, "Bi": 25}}, {"branches": 6, "range_cm-1": [341, 608], "kinetic_energy_percent": {"N": 92}}], "zero_point_energy_meV_per_atom": 39.5, "vibrational_free_energy_meV_per_atom": {"50 K": 39, "100 K": 35, "200 K": 16, "298 K": -12, "600 K": -139, "1000 K": -367}, "vibrational_entropy_J_per_K_mol_atoms": {"50 K": 4.3, "100 K": 11.4, "200 K": 23.2, "298 K": 31.7, "600 K": 48.1, "1000 K": 60.6}, "isochoric_heat_capacity_J_per_K_mol_atoms": {"50 K": 7.0, "100 K": 13.7, "200 K": 20.0, "298 K": 22.3, "600 K": 24.2, "1000 K": 24.7}, "isochoric_specific_heat_at_298_K_J_per_g_K": 0.325, "mean_on_site_force_constant_N_per_m": {"Ca": 101, "Bi": 54, "N": 158}, "rms_displacement_along_one_axis_at_298_K_Å": {"Ca": 0.106, "Bi": 0.108, "N": 0.096}, "rms_displacement_along_one_axis_at_0_K_Å": {"Ca": 0.052, "Bi": 0.038, "N": 0.059}, "rms_displacement_by_axis_at_298_K_Å": {"Ca": {"c": 0.116, "perpendicular to c": 0.1}, "Bi": {"c": 0.128, "perpendicular to c": 0.097}, "N": {"c": 0.098, "perpendicular to c": 0.095}}}, "structure": {"cell": {"a": 6.89, "c": 5.968}, "sites": [["Ca", "6h", 0.8486, 0.6972, 0.25], ["Bi", "2c", "1/3", "2/3", 0.25], ["N", "2a", 0, 0, 0]], "relaxed_in": "r²SCAN+rVV10", "starting_structure": "a calculated one from the Alexandria database"}, "ground_state": {"method": "r²SCAN+rVV10", "program": "dft", "energy_above_hull_meV_per_atom": 58, "magnetic_order": "none"}, "notes_on_the_results": {"notes": ["The optical frequencies at Γ are without the shift of the longitudinal modes, which takes none above the highest.", "The zone's boundary is listed only where a wave doubles the cell. The softest mode there has 85% of its kinetic energy on Ca, and moves the atoms mostly along c. Ca moves furthest.", "The remaining notes are on the crystal's structure and ground state.", "The crystal lies 58 meV per atom above another structure of this formula, a measured one (COD 1527230) in space group Pm-3m."]}, "run_times": {"this_property": ["r²SCAN+rVV10 single point (10 atoms, 288 k-points): 27 s on 4 vCPUs (Intel Xeon).", "r²SCAN+rVV10 single point, 21 runs: from 22 s (10 atoms, 288 k-points) to 92 s (20 atoms, 144 k-points) on 16 vCPUs (Intel Xeon), summing to 18 min.", "r²SCAN DFPT permittivity and Born charges with their ground state (10 atoms, 150 k-points, further k-points of its own for the field's response): 44 s on 16 vCPUs (Intel Xeon).", "phonopy, phonon spectrum and thermal properties from given force constants (10 atoms): 2 s on 4 vCPUs (Intel Xeon).", "phonopy, phonon density of states from given force constants (10 atoms): 2 s on 4 vCPUs (Intel Xeon).", "phonopy, phonon dispersion from given force constants (10 atoms): 1 s on 4 vCPUs (Intel Xeon).", "Together these used 5.2 vCPU-hours."]}}